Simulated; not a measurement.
{"formula": "Ag2CoGaF7", "space_group": "Imma", "property": "electric field gradients and quadrupole couplings", "method": {"name": "r²SCAN+U (U = 2.3 eV on Co)", "program": "dft", "known_error": "In our tests on 74 crystals, none a known magnet or with a U, 83 quadrupole couplings lay typically 10% from the measured ones, but small ones can be far off, and in four salts with nearly degenerate d orbitals Fe's Mössbauer splittings were mostly 1.6 to 3 times too large."}, "notes": ["The gradients are for atoms at rest. Vzz is the tensor's principal value of largest size. A coupling is the size of eQVzz/h, for the isotope's tabulated quadrupole moment Q (Stone, IAEA, INDC(NDS)-0833, 2021). A site's number counts its element's sites in the structure's order.", "The gradients are those of the magnetic state, whose order, uneven filling of the orbitals or slight distortion can give a site a gradient or an asymmetry that the structure's symmetry forbids. Where it makes a site's atoms differ, the largest is given. An NQR line leaves out the hyperfine field of that order, which would split it.", "The remaining notes are on the crystal's structure and ground state.", "In our tests on five chlorides and bromides, the gap in r²SCAN with a U was up to 1.5 eV too narrow. We have tested no fluoride, whose gap may be several eV too narrow.", "r²SCAN+U can choose the wrong magnetic order, or give one to a crystal that really has none."], "caution": "Some of these results are doubtful; see the notes after them.", "values": {"sites": {"Ag1": {"Vzz_1e21_V_per_m2": -4.66, "asymmetry": 0.82}, "Ag2": {"Vzz_1e21_V_per_m2": 6.28, "asymmetry": 0.14}, "Co": {"Vzz_1e21_V_per_m2": -9.79, "asymmetry": 0.03, "isotope": "59Co", "quadrupole_coupling_size_MHz": 99.4, "highest_NQR_line_MHz": 21.3}, "Ga": {"Vzz_1e21_V_per_m2": 1.96, "asymmetry": 0.37, "Vzz_axis": "along c", "isotope": "69Ga", "quadrupole_coupling_size_MHz": 8.11, "highest_NQR_line_MHz": 4.15}, "F1": {"Vzz_1e21_V_per_m2": 5.63, "asymmetry": 0.18}, "F2": {"Vzz_1e21_V_per_m2": 7.69, "asymmetry": 0.14}, "F3": {"Vzz_1e21_V_per_m2": 9.33, "asymmetry": 0.41}}}, "structure": {"cell": {"a": 7.3, "b": 10.249, "c": 7.751}, "sites": [["Ag", "4a", 0, 0, 0], ["Ag", "4c", 0.25, 0.25, 0.25], ["Co", "4d", 0.25, 0.25, 0.75], ["Ga", "4b", 0, 0, 0.5], ["F", "4e", 0, 0.25, 0.8539], ["F", "8h", 0, 0.0867, 0.2812], ["F", "16j", 0.1879, 0.1155, 0.5651]], "relaxed_in": "r²SCAN+U (U = 2.3 eV on Co)", "starting_structure": "a calculated one from the Materials Cloud three-dimensional crystals database, as copied in the data set Massive Atomic Diversity"}, "ground_state": {"method": "r²SCAN+U", "program": "dft", "energy_above_hull_meV_per_atom": 9, "magnetic_order": "antiferromagnetic"}, "notes_on_the_results": {"notes": ["By Löwdin's projections, Ga's p orbital along the axis of Vzz holds 0.37 electrons, and the two across it 0.38 each on average. These counts move charge from anions to cations, so they compare only between sites with like neighbours, and to about 0.03 electron. In our tests an imbalance of under 0.2 electron followed the gradient poorly.", "Where the asymmetry is near 1, Vzz's sign and axis say little.", "The remaining notes are on the crystal's structure and ground state.", "The electrons with a U may settle in several states, and this is the lowest that a search found in this cell."]}, "run_times": {"this_property": ["r²SCAN+U single point with electric field gradients (22 atoms, 5×5×5 k-mesh, spin-polarised): 29 s on 16 vCPUs (AMD EPYC).", "r²SCAN+U single point (22 atoms, 5×5×5 k-mesh, spin-polarised): 31 s on 16 vCPUs (AMD EPYC).", "Together these used 16 vCPU-minutes."]}}